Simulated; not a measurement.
{"title": "Br* + H* → HBr(g), at two top atoms that face each other across a trough (Ge–Br and Ge–H) on otherwise H-covered Ge(110)", "sort": "recombinative desorption", "process": "epitaxy on Ge from the vapour, or its doping, pretreatment or contamination", "equation": "Br* + H* → HBr(g)", "surface": "H-covered Ge(110): unreconstructed. Each dangling bond bears H, except at the reacting site. The site is two top atoms that face each other across a trough (Ge and Ge), of which the first bears Br and the second H. In the equation, * marks a group on the surface.", "series": [{"series": "recombinative desorption, as the reaction changes (crystal: Ge; face: (110); cover of the other sites: H; site: two top atoms that face each other across a trough)", "what_changes": "the reaction", "here": "Br* + H* → HBr(g), at two top atoms that face each other across a trough (Ge–Br and Ge–H)"}, {"series": "recombinative desorption, as the crystal changes (reaction: Br* + H* → HBr(g); face: (110); cover of the other sites: H; site: two top atoms that face each other across a trough)", "what_changes": "the crystal", "here": "Ge, at two top atoms that face each other across a trough (Ge–Br and Ge–H)"}, {"series": "recombinative desorption, as the site changes (reaction: Br* + H* → HBr(g); crystal: Ge; face: (110); cover of the other sites: H)", "what_changes": "the site", "here": "at two top atoms that face each other across a trough (Ge–Br and Ge–H)"}, {"series": "recombinative desorption, as the site's atoms change (reaction: Br* + H* → HBr(g); crystal: Ge; face: (110); cover of the other sites: H; site: two top atoms that face each other across a trough)", "what_changes": "the site's atoms", "here": "at two top atoms that face each other across a trough (Ge–Br and Ge–H)"}], "method": {"slab": "The slab has 5 atomic layers, and was built at the bulk's r²SCAN+rVV10 lattice constants. Its lowest layer is held, as is the underside's ending of H. The top's reconstruction and cover were chosen, and weren't tested against others. For this record DFT relaxed all but the 24 held atoms of the slab's 84 (Ge₆₀H₂₃Br), in a periodic cell of 12.00 by 11.31 Å at 90° (1.36 nm²) that is 25 Å high.", "dft": "Plane-wave PAW DFT in our DFT code, with a cutoff of 510 eV (around which the plane waves fade out), a 2×2 mesh of k-points shifted from Γ by 0.5 and 0.5 of a step, Gaussian smearing of 0.02 eV and a dipole correction. Each gas is one molecule in a box, at the same cutoff. Structures were converged on r²SCAN+rVV10's own forces, to 0.03 eV/Å unless a doubt says otherwise, by our optimiser, in which a learned potential only chooses the next point. Each energy is then a single point with a search for lower electronic states, magnetic ones included. The values in HSE06-D3(BJ), rev-vdW-DF2 and RPBE are such single points on r²SCAN+rVV10's structures, and not those methods' own minima or saddles. RPBE has no dispersion term, so can put a state that dispersion binds, as it does a large adsorbed molecule, far too high.", "search": "Paths were searched with the potential PET-MAD (PET-MAD-S 1.6, learned from r²SCAN without spin), with D3(BJ) added. From 1 choice of reacting atoms it relaxed 95 poses with the bonds half made, tried to climb from 2 of them to saddles, and drove the bonds from 10 other starts, and found 11 paths, repeats included. 2 of the lowest paths were then tried in DFT. The record gives one that runs downhill from the gas if there is one, and otherwise the lowest, preferring those without side reactions. A lower path, or another reaction altogether, may exist.", "zero_point_terms": "They are harmonic, from the vibrations of 14 atoms at and around the reacting bonds, with all the others held. Each is for r²SCAN+rVV10's own states, and needn't suit a method whose value is between others."}, "known_errors": ["This sort of step missed our check against measurements. Against 6 measured barriers to the desorption of H₂ from Si, Ge and diamond, and of HCl and HBr from Ge, with zero-point terms added and the lowest of our mechanisms for each, r²SCAN+rVV10 was off by 0.33 eV on average (15% of their mean size), and too high in 4. On the same structures the error was 0.34 eV (15%) in HSE06-D3(BJ), 0.43 eV (19%) in rev-vdW-DF2, 0.49 eV (21%) in RPBE. Of 8 differences over 0.3 eV between those cases, r²SCAN+rVV10 had the right sign in 8, and was off by 0.63 eV (39%) on average. Most of the references rest on desorption peaks with an assumed prefactor, and are uncertain by about 15%. The largest misses, on diamond, are each for one mechanism. ", "In 94 random steps of this kind, a second search with two to four times the tries found a path more than 0.1 eV lower, or one with no barrier, in 6, where barriers averaged 1.0 eV. Six slower ones hadn't ended, and neither search can find a mechanism that wasn't among its routes.", "On our structures, mostly of non-metals, VASP's single points repeated 133 of r²SCAN+rVV10's barriers to 0.008 eV on average (1% of their mean size), and 159 reaction energies to 0.012 eV (1%). A finer k-mesh moved such values by under 0.01 eV on average (under 1%), and by 0.17 eV at most.", "Energies are electronic ones, extrapolated to no smearing, with no zero-point, thermal or entropy terms and no spin–orbit coupling. They hold for this slab and coverage, and the slab's size wasn't varied for this case."], "reacting_bonds": {"site_and_mechanism": "the two groups join and leave", "bonds_to_form": ["Br84–H83"], "bonds_to_break": ["Ge10–H83"], "bonds_free_to_break_or_stay": ["Ge8–Br84"]}, "outcome": "No saddle was found. The path rose to a shallow minimum 2.26 eV above its start. So as far as it was followed, the step needs only the rise to the products apart. The rest of the way to the gas wasn't calculated.", "values": [{"quantity": "rise with no saddle", "definition": "The energy of the products apart less that of the surface before the step. r²SCAN+rVV10 found no saddle on the way. The other methods didn't test for one.", "eV": {"r²SCAN+rVV10": 2.56, "HSE06-D3(BJ)": 2.68, "rev-vdW-DF2": 2.33, "RPBE": 1.89}, "agreement": "The slab's 3 methods with dispersion span 0.35 eV, or 14% of r²SCAN+rVV10's value.", "zero_point_term_to_add_eV": {"r²SCAN+rVV10": -0.07}}, {"quantity": "largest rise", "definition": "Each method's own largest rise from one state to a later one, between the reactants and the products, among the states that it calculated. In r²SCAN+rVV10 it's from the surface before the step to the products apart.", "eV": {"r²SCAN+rVV10": 2.56, "HSE06-D3(BJ)": 2.68, "rev-vdW-DF2": 2.33, "RPBE": 1.93}, "agreement": "The slab's 3 methods with dispersion span 0.35 eV, or 14% of r²SCAN+rVV10's value.", "zero_point_term_to_add_eV": {"r²SCAN+rVV10": -0.07}}, {"quantity": "reaction energy", "definition": "The energy of the products apart less that of the surface before the step. It's negative where the step releases energy. The surface after is the lowest of 3 relaxed forms.", "eV": {"r²SCAN+rVV10": 2.56, "HSE06-D3(BJ)": 2.68, "rev-vdW-DF2": 2.33, "RPBE": 1.89}, "agreement": "The slab's 3 methods with dispersion agree on the sign, and span 0.35 eV, or 14% of r²SCAN+rVV10's value. RPBE, without dispersion, has the same sign as r²SCAN+rVV10.", "zero_point_term_to_add_eV": {"r²SCAN+rVV10": -0.07}}, {"quantity": "reaction energy before anything leaves", "definition": "The energy of the path's end less that of the surface before the step.", "eV": {"r²SCAN+rVV10": 2.26, "HSE06-D3(BJ)": 2.33, "rev-vdW-DF2": 2.04, "RPBE": 1.93}, "agreement": "The slab's 3 methods with dispersion agree on the sign, and span 0.29 eV, or 13% of r²SCAN+rVV10's value. RPBE, without dispersion, has the same sign as r²SCAN+rVV10.", "zero_point_term_to_add_eV": {"r²SCAN+rVV10": -0.08}}, {"quantity": "desorption energy of what leaves", "definition": "The energy of the products apart less that of the path's end. It includes the surface's relaxation afterwards, and no barrier to it was searched for.", "eV": {"r²SCAN+rVV10": 0.3, "HSE06-D3(BJ)": 0.35, "rev-vdW-DF2": 0.29, "RPBE": -0.04}, "agreement": "The slab's 3 methods with dispersion agree on the sign, and span 0.06 eV, or 20% of r²SCAN+rVV10's value. RPBE, without dispersion, has the opposite sign to r²SCAN+rVV10.", "zero_point_term_to_add_eV": {"r²SCAN+rVV10": 0.0}}], "states": {"about": "All of these are r²SCAN+rVV10's, unless a key names another method. An atom's number is its place in the cell, and a bonded neighbour is any atom within about 1.3 times the sum of the covalent radii, which at a saddle can be a mere contact. Energies count from the surface before the step, with any arriving gas far away. Stiff vibrations are the harmonic ones above 1300 cm⁻¹, of the atoms around the reacting bonds alone. Bader's charges are left out where their basins were doubtful, and on a slab with covalent bonds between like atoms, where their signs can mislead. Löwdin's are on another scale, and are too positive by the electrons that their orbitals miss, as their mean shows. Atoms' moments are Hirshfeld's. A slab's gap and edges are those of the whole thin slab at its k-points, surface states and underside included, so they aren't the material's own. Those points omit Γ, so they can overstate even the slab's gap, and serve only to compare states. Where a molecule has no bound empty level, its LUMO is a state of its box. The dipole is the whole cell's, and is positive where its positive end is on top.", "in_order": [{"state": "the surface before the step", "is": "a minimum", "energy_eV": 0.0, "lengths_Å": {"Br84–H83": 3.1, "Ge10–H83": 1.53, "Ge8–Br84": 2.36}, "stiff_vibrations_per_cm": [2042, 2042, 2050, 2055, 2076], "bonded_neighbours_Å": {"Ge8": "Br84 2.36, Ge5 2.43, Ge4 2.43, Ge20 2.44", "Ge10": "H83 1.53, Ge1 2.43, Ge2 2.43, Ge22 2.44", "H83": "Ge10 1.53", "Br84": "Ge8 2.36"}, "loewdin_charges_e": {"Ge8": 0.24, "Ge10": 0.1, "H83": -0.01, "Br84": -0.23, "mean of all atoms": 0.03}, "gap_eV": {"r²SCAN+rVV10": 2.11, "HSE06-D3(BJ)": 2.47}, "band_edges_from_the_vacuum_eV": {"r²SCAN+rVV10": {"highest_filled": -5.2, "lowest_empty": -3.09}, "HSE06-D3(BJ)": {"highest_filled": -5.37, "lowest_empty": -2.9}}, "dipole_e_Å": -0.17}, {"state": "the path's start", "is": "a minimum", "energy_eV": 0.0, "lengths_Å": {"Br84–H83": 3.1, "Ge10–H83": 1.54, "Ge8–Br84": 2.36}}, {"state": "the path's end", "is": "a minimum", "energy_eV": 2.26, "lengths_Å": {"Br84–H83": 1.51, "Ge10–H83": 2.08, "Ge8–Br84": 3.63}, "stiff_vibrations_per_cm": [1541, 2040, 2041, 2047, 2052], "bonded_neighbours_Å": {"Ge8": "Ge4 2.43, Ge5 2.43, Ge20 2.44", "Ge10": "Ge1 2.43, Ge2 2.43, Ge22 2.43", "H83": "Br84 1.51", "Br84": "H83 1.51"}, "loewdin_charges_e": {"Ge8": 0.04, "Ge10": 0.02, "H83": 0.12, "Br84": -0.17, "mean of all atoms": 0.03}, "moments_muB": {"cell": 0.0, "Ge8": 0.48, "Ge10": -0.36}, "gap_eV": {"r²SCAN+rVV10": 0.4, "HSE06-D3(BJ)": 0.7}, "dipole_e_Å": -0.26}, {"state": "the surface after the step", "is": "a minimum", "stiff_vibrations_per_cm": [2035, 2037, 2040, 2047], "bonded_neighbours_Å": {"Ge8": "Ge4 2.43, Ge20 2.44, Ge5 2.44", "Ge10": "Ge2 2.43, Ge22 2.44, Ge1 2.44"}, "loewdin_charges_e": {"Ge8": 0.01, "Ge10": 0.01, "mean of all atoms": 0.03}, "moments_muB": {"cell": 0.0, "Ge8": 0.51, "Ge10": -0.5}, "gap_eV": {"r²SCAN+rVV10": 0.78, "HSE06-D3(BJ)": 1.11}, "band_edges_from_the_vacuum_eV": {"r²SCAN+rVV10": {"highest_filled": -4.89, "lowest_empty": -4.11}, "HSE06-D3(BJ)": {"highest_filled": -5.04, "lowest_empty": -3.93}}, "dipole_e_Å": -0.05}, {"state": "the leaving gas", "is": "a molecule of HBr", "lengths_Å": {"Br84–H83": 1.42}, "stiff_vibrations_per_cm": [2636], "bonded_neighbours_Å": {"H83": "Br84 1.42", "Br84": "H83 1.42"}, "loewdin_charges_e": {"H83": 0.22, "Br84": -0.14, "mean of all atoms": 0.04}, "homo_lumo_gap_eV": {"r²SCAN+rVV10": 6.8, "HSE06-D3(BJ)": 7.32}}]}, "structures": {"about": "Positions in Å of the reacting groups and the atoms that hold them, with the vacuum along +z. The slab is periodic in its plane, so two bonded atoms may be printed a cell apart. The minima and saddles are r²SCAN+rVV10's.", "the path's start": "Ge1 -0.01 11.32 15.18; Ge2 4.00 11.29 15.21; Ge4 1.97 4.23 15.19; Ge5 6.03 4.23 15.19; Ge8 4.00 5.57 15.14; Ge10 1.98 9.94 15.21; Ge20 4.00 7.09 13.22; Ge22 1.99 8.50 13.24; H83 1.93 9.06 16.46; Br84 4.00 6.84 17.13", "the path's end": "Ge1 -0.01 11.30 15.20; Ge2 4.00 11.30 15.20; Ge4 2.01 4.28 15.22; Ge5 6.00 4.27 15.21; Ge8 4.01 5.67 15.24; Ge10 2.00 9.94 15.17; Ge20 4.00 7.07 13.24; Ge22 2.00 8.48 13.22; H83 2.33 8.67 16.79; Br84 2.75 7.76 17.92"}, "run_times": ["relaxations with the learned potential PET-MAD and D3(BJ) (84 atoms): 31 s on 8 vCPUs (Intel Xeon).", "search for the step's paths with the learned potential PET-MAD and D3(BJ) (84 atoms): 675 s on 16 vCPUs (Intel Xeon).", "r²SCAN+rVV10 relaxation in our DFT code, with the learned potential PET-MAD choosing the steps, 4 runs (82 to 84 atoms): 125 to 686 s each on 16 vCPUs (Intel Xeon).", "r²SCAN+rVV10 single point in our DFT code, with a search for lower electronic states, 7 runs (82 to 84 atoms): 157 to 591 s each on 16 vCPUs (AMD EPYC, Intel Xeon).", "r²SCAN+rVV10 search for saddles and their ends in our DFT code, with the learned potential PET-MAD choosing the steps (84 atoms): 6,730 s on 16 vCPUs (AMD EPYC).", "r²SCAN+rVV10 relaxation of a molecule in our DFT code, with the learned potential PET-MAD choosing the steps (2 atoms): 18 s on 8 vCPUs (Intel Xeon).", "r²SCAN+rVV10 single point of a molecule in our DFT code, with a search for lower electronic states (2 atoms): 21 s on 8 vCPUs (Intel Xeon).", "rev-vdW-DF2 single point of a molecule in our DFT code, with a search for lower electronic states (2 atoms): 11 s on 8 vCPUs (AMD EPYC).", "RPBE single point of a molecule in our DFT code, with a search for lower electronic states (2 atoms): 14 s on 8 vCPUs (Intel Xeon).", "HSE06-D3(BJ) single point of a molecule in our DFT code, with a search for lower electronic states (2 atoms): 15 s on 8 vCPUs (AMD EPYC 9755).", "rev-vdW-DF2 single point in our DFT code, with a search for lower electronic states (84 atoms): 141 s on 16 vCPUs (AMD EPYC 9755).", "RPBE single point in our DFT code, with a search for lower electronic states (84 atoms): 164 s on 16 vCPUs (AMD EPYC 9755).", "HSE06-D3(BJ) single point in our DFT code, with a search for lower electronic states (84 atoms): 22 s on one H100.", "rev-vdW-DF2 single points on 2 structures in our DFT code, with a search for lower electronic states (84 atoms): 676 s on 16 vCPUs (Intel Xeon).", "RPBE single points on 2 structures in our DFT code, with a search for lower electronic states (84 atoms): 263 s on 16 vCPUs (AMD EPYC).", "HSE06-D3(BJ) single points on 2 structures in our DFT code, with a search for lower electronic states (84 atoms): 49 s on one H100.", "r²SCAN+rVV10 force constants by finite differences in our DFT code, 3 runs (82 to 84 atoms): 1,784 to 7,082 s each on 16 vCPUs (AMD EPYC, AMD EPYC 9755, Intel Xeon).", "r²SCAN+rVV10 force constants by finite differences in our DFT code (2 atoms): 37 s on 8 vCPUs (AMD EPYC 9755)."]}